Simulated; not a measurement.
{"property": "XPS core-level shifts at a defect", "host": "crystalline InGaZnO₄, with Ga and Zn ordered in rows", "formula": "InGaZnO4", "space_group": "P2/m", "defect": "Al on a site of Zn next to Li on a site of Zn", "symbol": "Al_Zn–Li_Zn(0)", "charge": 0, "series": ["Core-level shifts of Li in crystalline InGaZnO₄, with Ga and Zn ordered in rows", "Core-level shifts of Al in crystalline InGaZnO₄, with Ga and Zn ordered in rows", "Core-level shifts of the host's atoms around a guest on a site of Zn next to Li on a site of Zn in crystalline InGaZnO₄, with Ga and Zn ordered in rows"], "method": "Every value is calculated by DFT, and not measured, in the plane-wave PAW program VASP 6.6.1. The cell has 168 sites, on a lattice from r²SCAN in our DFT code, with one mean-value k-point, a cutoff of 410 eV, a finer grid for the density than usual and the PAW files Al_GW, Ga_d_GW, In_d, Li_GW, O and Zn. The start is the lowest state of this charge in an earlier search of many sites, shapes and spins, in r²SCAN and HSE06. Its relaxation is in the meta-GGA r²SCAN, as a closed shell. That state's bonds, charges and core levels are used to choose at most three atoms, within 5.5 Å of the defect. On that structure, r²SCAN, the screened hybrid HSE06 and the GGA PBEsol give each one's binding energy as the difference of two total energies (ΔSCF), without and with a whole core hole. Its electron leaves the cell, the valence electrons relax, and the atoms and the other core electrons are held. The hole has no spin, and there is no spin–orbit coupling. Such an energy holds a constant of the PAW file, so only its shift is given, from a reference in the same supercell. Our own code aligns each cell with the perfect one by its far atoms' core levels, and takes out the potential of a charged defect's images, as Kumagai and Oba's point charges (Phys. Rev. B 89, 195205) in the crystal's calculated static permittivity. Bader charges are from critic2, with the smooth valence density summed in the whole density's basins, so they can differ from all-electron ones. The warm-ups start from neutral atoms' density, which in a charged cell draws a harmless warning from VASP's mixer (BRMIX).", "definitions": "A positive shift is to a higher binding energy. It's that between two peaks of one sample, with one Fermi level, in the limit of few defects. A defect that moves the Fermi level also moves all the peaks together, which isn't counted. A charged defect's own potential is counted, with no screening by free carriers or by a nearby defect of the other sign. The initial-state part is from the Kohn–Sham core level in the ground state, and the screening part is the rest, which is negative where the electrons screen the hole better than at the reference. The final state is the one that an SCF with a closed shell reached, and there are no satellites, widths or intensities. Few atoms lie beside a dilute defect, so a shift doesn't show that its peak could be seen. A small v is a vacancy.", "lab_check": "This method missed its lab check, whose mark was a mean miss of 25%. On 36 shifts of a host's atom with one or two known bonds changed, r²SCAN's mean miss was 0.63 eV, or 56% of the measured shifts' mean size (59% in HSE06 and 52% in PBEsol). Of the 34 that were measured at 0.3 eV or more, it gave 33 the right sign and 1 almost no shift, but it gave the smaller shift of Si–H in silicon the wrong sign. All are lines of O, C, Si, Ge or As, so no metal's line was checked, and none was measured at a lone defect in a bulk crystal. They are of the same bond at a surface, at an interface or in a film, where its strain, screening and charge differ. Our shift was too large in 13 of the 14 where our defect was charged (mostly O–H), and too small in 15 of the 22 where it was neutral. On 6 shifts between two forms of a guest, mostly in heavily doped or implanted samples, r²SCAN's mean miss was 2.55 eV (89%), with every sign right. Most of that miss is from two shifts in SiO₂ between forms of opposite charge, which it made about 2.5 times too large.", "known_error": "In our tests in r²SCAN, a cell about twice as large moved 35 shifts at 16 charged defects by a mean 0.02 eV (1.5% of their mean size) and at most 0.08, and 12 shifts at 6 neutral ones by a mean 0.04 eV (6%) and at most 0.15, at a deep defect in silicon. A cutoff of 600 eV with harder PAW files for the light elements moved 20 shifts by a mean 0.01 eV (0.7%). Like atoms' core levels in the perfect cells differ by up to 0.04 eV, and mostly by under 0.01, so a shift of under 0.1 eV means little. Searching 61 defects again, with three times the random moves, found a lower state at 7 of their 183 stable charges (4%).", "notes": ["In our tests on a few gas molecules, the frozen core of this PAW file for Al put two Al 2p shifts a mean 0.15 eV (12%) off all-electron ΔSCF's in PySCF."], "lines": [{"line": "Li 1s", "atom": "Li1", "which": "the defect's own Li", "neighbours_in_r²SCAN": "5 O at 1.94 to 2.47 Å", "Bader_charge_in_r²SCAN_e": 0.86, "against": "the line of Li_Zn(-1) in the same crystal", "shift_eV": {"r²SCAN": 0.4, "HSE06": 0.42, "PBEsol": 0.38}, "agreement_between_methods": "The three methods agree on the sign. They span 0.04 eV, or 10% of their mean size.", "parts_in_r²SCAN_eV": {"initial_state": 0.4, "screening": 0.0}, "alignment_and_images_included_in_r²SCAN_eV": 0.31, "reference_sites_in_r²SCAN": [{"neighbours": "5 O at 1.95 to 2.45 Å", "Bader_charge_e": 0.86}]}, {"line": "Al 2p", "atom": "Al2", "which": "the defect's own Al", "neighbours_in_r²SCAN": "5 O at 1.80 to 2.08 Å", "Bader_charge_in_r²SCAN_e": 2.5, "against": "the line of Al_Ga(0) in the same crystal", "shift_eV": {"r²SCAN": 0.21, "HSE06": 0.22, "PBEsol": 0.2}, "agreement_between_methods": "The three methods agree on the sign. They span 0.02 eV, or 10% of their mean size.", "parts_in_r²SCAN_eV": {"initial_state": 0.19, "screening": 0.02}, "alignment_and_images_included_in_r²SCAN_eV": 0.0, "reference_sites_in_r²SCAN": [{"neighbours": "5 O at 1.80 to 2.08 Å", "Bader_charge_e": 2.5}]}, {"line": "O 1s", "atom": "O8", "which": "the O whose bonds the defect changes most, or one of several such, which is on or near a site of its own, 2.0 Å from the nearest part of the defect", "neighbours_in_r²SCAN": "2 Ga at 1.87 to 2.03 Å, 1 Li at 1.96 Å and 1 Zn at 1.96 Å", "Bader_charge_in_r²SCAN_e": -1.32, "against": "the line of O on the same kind of site in the perfect crystal", "shift_eV": {"r²SCAN": -0.36, "HSE06": -0.37, "PBEsol": -0.36}, "shift_from_the_mean_line_of_all_its_sites_eV": {"r²SCAN": -0.28, "HSE06": -0.31, "PBEsol": -0.26}, "agreement_between_methods": "The three methods agree on the sign. They span 0.01 eV, or 3% of their mean size.", "parts_in_r²SCAN_eV": {"initial_state": -0.45, "screening": 0.09}, "alignment_and_images_included_in_r²SCAN_eV": -0.01, "reference_sites_in_r²SCAN": [{"is_this_atom's": true, "share": 0.25, "neighbours": "2 Ga at 1.88 to 2.15 Å and 2 Zn at 1.97 to 1.98 Å", "Bader_charge_e": -1.3, "shift_from_the_mean_eV": 0.07}, {"share": 0.25, "neighbours": "2 Ga at 1.89 to 1.90 Å and 2 Zn at 1.99 to 2.34 Å", "Bader_charge_e": -1.3, "shift_from_the_mean_eV": 0.27}, {"share": 0.25, "neighbours": "1 Zn at 1.98 Å and 3 In at 2.15 to 2.17 Å", "Bader_charge_e": -1.28, "shift_from_the_mean_eV": -0.24}, {"share": 0.25, "neighbours": "1 Ga at 1.94 Å and 3 In at 2.21 to 2.23 Å", "Bader_charge_e": -1.3, "shift_from_the_mean_eV": -0.1}]}], "structure_in_r²SCAN": {"shape": "One Li lies on a 5-fold site of Zn, with 5 O at 1.94 to 2.47 Å. One Al lies on a 5-fold site of Zn, with 5 O at 1.80 to 2.08 Å. Those two atoms are 3.22 Å apart.", "largest_force_eV_per_Å": 0.03, "triplet_above_the_closed_shell_at_this_structure_and_k_point_eV": 2.63, "nearest_and_most_shifted_atoms": {"columns": "atom, x, y and z (Å from the defect's middle), Bader charge (e), and initial-state shift (eV; Al 2p, Ga 2p, Li 1s, O 1s and Zn 2p) from its own site in the perfect crystal, or for one of the defect's own atoms from its reference", "rows": ["Li1 0.829 0.480 -1.292 +0.86 +0.40", "Al2 -0.829 -0.480 1.292 +2.50 +0.19", "O3 -2.407 0.380 1.141 -1.45 +0.03", "O4 -0.877 -2.278 1.143 -1.45 +0.03", "O5 0.740 0.431 1.172 -1.44 -0.05", "O6 -0.805 -0.466 3.180 -1.40 +0.02", "O7 0.770 0.444 -3.226 -1.30 -0.51", "O8 0.881 2.379 -0.808 -1.32 -0.45", "O9 2.504 -0.417 -0.806 -1.32 -0.44", "O10 -0.910 -0.529 -0.780 -1.38 +0.03", "Ga11 2.471 -0.454 1.223 +1.93 -0.02", "Ga12 0.837 2.372 1.226 +1.93 -0.01", "Ga13 -2.453 0.449 -1.259 +1.91 +0.19", "Ga14 -0.839 -2.354 -1.261 +1.91 +0.19", "Zn15 2.459 -2.332 -1.236 +1.33 -0.03", "Zn16 -0.798 3.302 -1.235 +1.32 -0.04", "O17 -4.045 -0.439 -0.830 -1.30 +0.21", "O18 -2.399 -3.295 -0.833 -1.30 +0.23", "Zn19 -4.139 -2.395 -1.251 +1.33 +0.17"]}, "references": {"Al_Ga(0)": "One Al lies on a 5-fold site of Ga, with 5 O at 1.80 to 2.08 Å.", "Li_Zn(-1)": "One Li lies on a 5-fold site of Zn, with 5 O at 1.95 to 2.45 Å."}, "primitive_cell_Å": ["6.6346 0.0248 0.0275", "-1.6479 2.8543 0.0000", "1.6985 0.9806 8.6074"], "supercell_matrix": [[-2, -3, 1], [0, 3, -1], [-1, -3, -1]], "nearest_image_Å": 13.2}, "run_times": ["r²SCAN relaxation in VASP, with core levels and a triplet's single point, 3 runs (168 atoms): 1,745 to 3,347 s each on 16 vCPUs (AMD EPYC, Intel Xeon).", "r²SCAN relaxation of the perfect cell in VASP, with core levels (168 atoms): 1,183 s on 16 vCPUs (AMD EPYC).", "r²SCAN single point in VASP, and its Bader charges in critic2, 4 runs (168 atoms): 760 to 2,211 s each on 16 vCPUs (AMD EPYC, Intel Xeon).", "r²SCAN single points without a core hole and with each, in VASP, from a semilocal warm-up, 4 runs (168 atoms): 2,372 to 4,838 s each on 16 vCPUs (AMD EPYC).", "HSE06 single point without a core hole, in VASP, from a semilocal warm-up, 4 runs (168 atoms): 2,766 to 4,202 s each on 16 vCPUs (AMD EPYC).", "HSE06 single point with a core hole, in VASP, from a semilocal warm-up, 9 runs (168 atoms): 2,546 to 4,117 s each on 16 vCPUs (AMD EPYC, Intel Xeon).", "PBEsol single points without a core hole and with each, in VASP, from a semilocal warm-up, 4 runs (168 atoms): 633 to 3,202 s each on 16 vCPUs (AMD EPYC, Intel Xeon).", "PBEsol single point without a core hole, in VASP, from a semilocal warm-up (168 atoms): 293 s on 16 vCPUs (AMD EPYC)."]}